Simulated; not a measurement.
{"formula": "Zr2FeIr", "space_group": "P4/mmm", "property": "altermagnetism and spin splitting", "method": {"name": "r²SCAN", "program": "dft", "known_error": "Its classing of a given order agreed with a second analysis for all 137 antiferromagnets in our tests, so it is as sure as the calculated order and structure."}, "notes": ["The values leave out spin–orbit coupling.", "The remaining notes are on the crystal's structure and ground state.", "r²SCAN puts the magnetic metals Cr, Fe and Co too low in energy beside many of their compounds, so one that has been made can seem unstable, most of all where that element is among its competing phases.", "r²SCAN can give a metal moments that are too large, or that the real one lacks, and can choose the wrong order."], "structure": {"cell": {"a": 4.574, "c": 3.291}, "sites": [["Zr", "2e", 0, 0.5, 0.5], ["Fe", "1a", 0, 0, 0], ["Ir", "1c", 0.5, 0.5, 0]], "relaxed_in": "r²SCAN", "starting_structure": "a calculated one from the Alexandria database"}, "values": {"is_altermagnet": false, "largest_spin_moment_within_a_sphere_μB": 1.9}, "ground_state": {"method": "r²SCAN", "program": "dft", "energy_above_hull_meV_per_atom": 84, "magnetic_order": "antiferromagnetic"}, "notes_on_the_results": {"notes": ["In the calculated order, spins are parallel out to 3.29 Å, and opposed in all of the Fe–Fe pairs at 4.57 Å and in all at 5.64 Å. The real crystal's pattern can be another.", "It isn't an altermagnet, since a translation takes one spin's atoms to the other's, which makes the two spins' bands the same at every k-point. None of the orders that were searched is one.", "The remaining notes are on the crystal's structure and ground state.", "Another structure of this formula, one built by analogy with a form of Hf₂FeIr, in space group Fm-3m, lies 25 meV per atom below the crystal."]}}